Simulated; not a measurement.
{"formula": "C13H10O3S4", "space_group": "P-1", "property": "effective masses", "method": {"name": "r²SCAN+rVV10 without spin–orbit coupling or phonons, as the bare bands' conductivity masses, averaged over each edge's carriers at 300 K", "program": "The DFT code and BoltzTraP2 26.3.1"}, "notes": ["A carrier's mass is the harmonic mean over directions.", "The distance to the next band is the least at one k-point, among the states within 0.1 eV of the edge.", "A density-of-states mass gives the effective density of states at 300 K, and can lie under the conductivity mass where a band isn't parabolic.", "Values are capped at 50 mₑ. A heavier mass is only rough, and the interpolation's noise can make it far too light.", "Coordinates of k are in the reciprocal axes of the conventional cell."], "caution": "Some of these results are doubtful; see the notes after them.", "structure": {"cell": {"a": 6.817, "b": 9.979, "c": 11.282, "alpha": 94.26, "beta": 107.72, "gamma": 104.04}, "sites": [["C", "2i", 0.0096, 0.1735, 0.2588], ["C", "2i", 0.0473, 0.3388, 0.8841], ["C", "2i", 0.0566, 0.8265, 0.8717], ["C", "2i", 0.0694, 0.9806, 0.7595], ["C", "2i", 0.1053, 0.2762, 0.3668], ["C", "2i", 0.1177, 0.7555, 0.0733], ["C", "2i", 0.1475, 0.9809, 0.9021], ["C", "2i", 0.1542, 0.2437, 0.4856], ["C", "2i", 0.2708, 0.5114, 0.5202], ["C", "2i", 0.3387, 0.7343, 0.1198], ["C", "2i", 0.3413, 0.648, 0.5733], ["C", "2i", 0.4124, 0.9156, 0.6096], ["C", "2i", 0.4739, 0.8816, 0.7249], ["H", "2i", -0.0033, 0.6861, 0.218], ["H", "2i", 0.0554, 0.4485, 0.9083], ["H", "2i", 0.1194, 0.1375, 0.5053], ["H", "2i", 0.1243, 0.8649, 0.0966], ["H", "2i", 0.2044, 0.3222, 0.9266], ["H", "2i", 0.3317, 0.6247, 0.0958], ["H", "2i", 0.4039, 0.7621, 0.2224], ["H", "2i", 0.4483, 0.7991, 0.0798], ["H", "2i", 0.4132, 1.0203, 0.5903], ["H", "2i", 0.4631, 0.0466, 0.1871], ["O", "2i", 0.038, 0.7223, 0.9332], ["O", "2i", 0.0719, 0.068, 0.6902], ["O", "2i", 0.2451, 0.0677, 0.9967], ["S", "2i", 0.1682, 0.4563, 0.3563], ["S", "2i", 0.2725, 0.3756, 0.6099], ["S", "2i", 0.3221, 0.782, 0.4816], ["S", "2i", 0.4557, 0.7068, 0.7366]], "relaxed_in": "r²SCAN+rVV10", "starting_structure": "a measured one from the Crystallography Open Database"}, "values": {"electron_mass_mₑ": 4.9, "electron_masses_by_direction_mₑ": {"at 9° from [011]": 1.9, "at 9° from the normal to the bc plane": 15, "at 7° from [01−1]": "over 50"}, "electron_density_of_states_mass_mₑ": 9.5, "effective_density_of_conduction_states_at_300_K_per_cm3": 7.3e+20, "conduction_bottom_at": "near k = (0.24, −0.38, 0.24)", "distance_to_the_next_conduction_band_eV": 0.12, "hole_mass_mₑ": 4.7, "hole_masses_by_direction_mₑ": {"at 23° from [1−10]": 3.0, "at 17° from [110]": 4.0, "at 19° from the normal to the ab plane": 16}, "hole_density_of_states_mass_mₑ": 3.7, "effective_density_of_valence_states_at_300_K_per_cm3": 1.8e+20, "valence_top_at": "zone-boundary point k = (0, 0.5, 0)", "distance_to_the_next_valence_band_eV": 0.31}, "ground_state": {"method": "r²SCAN+rVV10", "program": "dft", "energy_above_hull_meV_per_atom": 300, "magnetic_order": "none"}, "notes_on_the_results": {"notes": ["Electrons, whose edge lies at a point near k = (0.24, −0.38, 0.24): 1.85 mₑ at 9° from [011], 15.0 at 9° from the normal to the bc plane and 1000 at 7° from [01−1], with a harmonic mean of 4.94. Their density-of-states mass, with all bands and valleys, is 9.45 mₑ. At the edge's own wavevector, the next band lies 0.37 eV higher. Among the states within 0.1 eV of the edge, that vertical distance falls to about 0.12 eV.", "The gap of these bands, 0.71 eV, is well under HSE06's with spin–orbit coupling, 1.25, so their edges may be other states than the real ones, or have other shapes.", "The remaining notes are on the crystal's structure and ground state.", "Its volume ends 6% smaller than in the measured structure from which it began. The calculation leaves out thermal and zero-point expansion.", "In our tests on crystals of molecules, so narrow a gap in r²SCAN+rVV10 was typically 25 to 40% narrower than HSE06's, which may itself be too narrow."], "on_the_method": {"known_error": "We have no test on crystals of molecules or on bands as narrow as its electrons' and holes', whose masses depend strongly on the functional, and whose real carriers often hop as small polarons."}}, "run_times": {"this_property": ["r²SCAN+rVV10 single point with band energies, 6 runs (60 atoms, 40 k-points): from 30 s (bands at 46 k-points) to 91 s (bands at 320 k-points) on 16 vCPUs, summing to 6.0 min.", "BoltzTraP2, band interpolation and Boltzmann transport (60 atoms, 4 bands, 568 irreducible k-points): 5 s on 4 vCPUs (AMD EPYC).", "Together these used 96 vCPU-minutes."]}}